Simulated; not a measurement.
{"formula": "Ba2Pt4ZnAs3", "space_group": "P-4m2", "property": "Bader charges", "method": {"name": "r²SCAN, with Bader's analysis of the density", "program": "our DFT code", "known_error": "In our tests on over 100 crystals, our DFT code's and VASP's mean charges of an element differed by 0.01 e in the median, and by about 0.3 e at most, in perchlorates, where our DFT code's match a calculation with all the electrons."}, "notes": ["Sites are numbered by element in the order of the structure's list, and are given only where an element's atoms differ by 0.05 e or more.", "A Bader charge is not an oxidation state: in a salt it's usually smaller, and in an alloy it also counts how the atoms share the space.", "Our own script averages the atoms' charges, and gives any maximum of the density on a bond between two like atoms of a non-metal or metalloid to those atoms.", "Electrons between the atoms, as in an electride, count as an atom's unless the density has a maximum there.", "The values leave out spin–orbit coupling."], "values": {"mean_charges_e": {"Ba": 1.31, "Pt": -0.71, "Zn": 0.45, "As": -0.07}, "charges_of_unlike_sites_e": {"Pt1": -0.53, "Pt2": -0.55, "Pt3": -0.89, "As1": -0.1, "As2": -0.05}, "mean_basin_volumes_Å3": {"Ba": 23.6, "Pt": 22.9, "Zn": 13.6, "As": 18.7}}, "structure": {"cell": {"a": 4.533, "c": 10.156}, "sites": [["Ba", "2g", 0, 0.5, 0.2532], ["Pt", "1a", 0, 0, 0], ["Pt", "1b", 0.5, 0.5, 0], ["Pt", "2g", 0, 0.5, 0.6157], ["Zn", "1c", 0.5, 0.5, 0.5], ["As", "1d", 0, 0, 0.5], ["As", "2g", 0, 0.5, 0.8767]], "relaxed_in": "r²SCAN", "starting_structure": "a calculated one from the Alexandria database"}, "ground_state": {"method": "r²SCAN", "program": "our DFT code", "energy_above_hull_meV_per_atom": 105, "magnetic_order": "none"}, "run_times": {"this_property": ["Our DFT code, r²SCAN single point with Bader charges (10 atoms, 432 k-points): 75 s on 4 vCPUs (Intel Xeon)."]}}